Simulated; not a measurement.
{"formula": "Cu3OF5", "space_group": "P-1", "property": "a calculation that gave no result", "of": {"calculation": "a calculation of field gradients", "settings": {"element": "Cu", "spin_orbit": false}}, "method": {"name": "a calculation of field gradients, for the crystal as relaxed in r²SCAN", "program": "dft"}, "notes": ["The remaining notes are on the crystal's structure and ground state.", "r²SCAN can choose the wrong magnetic order, or give one to a crystal that really has none."], "caution": "The crystal's structure or ground state is in some doubt; see the notes after the results.", "structure": {"cell": {"a": 5.39, "b": 5.539, "c": 7.609, "alpha": 73.01, "beta": 71.76, "gamma": 70.72}, "sites": [["Cu", "1a", 0, 0, 0], ["Cu", "1b", 0, 0, 0.5], ["Cu", "2i", 0.3074, 0.3766, 0.1681], ["Cu", "2i", 0.3215, 0.3228, 0.6796], ["O", "2i", 0.0152, 0.6698, 0.1513], ["F", "2i", 0.0905, 0.1284, 0.2284], ["F", "2i", 0.2106, 0.2316, 0.4927], ["F", "2i", 0.318, 0.7152, 0.4854], ["F", "2i", 0.379, 0.915, 0.8462], ["F", "2i", 0.4509, 0.4209, 0.8519]], "relaxed_in": "r²SCAN", "starting_structure": "a calculated one from the Materials Project"}, "ground_state": {"method": "r²SCAN", "program": "dft", "energy_above_hull_meV_per_atom": 70, "magnetic_order": "antiferromagnetic"}, "notes_on_the_results": {"notes": ["The electrons settled in another state when they were calculated again.", "The remaining notes are on the crystal's structure and ground state.", "Without a U, the gap in r²SCAN of a compound with moments on an open d shell can be several times too narrow."]}, "run_times": {"this_calculation": ["r²SCAN single point with electric field gradients, 3 runs (36 atoms, spin-polarised): from 3.8 min (140 k-points) to 17 min (320 k-points) on 16 vCPUs (AMD EPYC), summing to 26 min."]}}